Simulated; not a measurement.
{"formula": "Ca2IrGa2", "space_group": "C2/m", "property": "Bader charges", "method": {"name": "r²SCAN, with Bader's analysis of the density", "program": "our DFT code", "known_error": "In our tests on over 100 crystals, our DFT code's and VASP's mean charges of an element differed by 0.01 e in the median, and by about 0.3 e at most, in perchlorates, where our DFT code's match a calculation with all the electrons."}, "notes": ["Sites are numbered by element in the order of the structure's list, and are given only where an element's atoms differ by 0.05 e or more.", "A Bader charge is not an oxidation state: in a salt it's usually smaller, and in an alloy it also counts how the atoms share the space.", "Our own script averages the atoms' charges, and gives any maximum of the density on a bond between two like atoms of a non-metal or metalloid to those atoms.", "Electrons between the atoms, as in an electride, count as an atom's unless the density has a maximum there.", "The values leave out spin–orbit coupling."], "structure": {"cell": {"a": 10.636, "b": 4.436, "c": 10.676, "beta": 118.07}, "sites": [["Ca", "4i", -0.0003, 0, 0.166], ["Ca", "4i", 0.1953, 0, 0.6181], ["Ir", "4i", 0.2811, 0, 0.1421], ["Ga", "4i", 0.341, 0, 0.9396], ["Ga", "4i", 0.5037, 0, 0.6227]], "relaxed_in": "r²SCAN", "starting_structure": "a calculated one from the Alexandria database"}, "values": {"mean_charges_e": {"Ca": 1.35, "Ir": -1.65, "Ga": -0.53}, "charges_of_unlike_sites_e": {"Ga1": -0.04, "Ga2": -1.01}, "mean_basin_volumes_Å3": {"Ca": 15.0, "Ir": 29.5, "Ga": 25.8}}, "ground_state": {"method": "r²SCAN", "program": "our DFT code", "energy_above_hull_meV_per_atom": 41, "magnetic_order": "none"}, "run_times": {"this_property": ["Our DFT code, r²SCAN single point with Bader charges (10 atoms, 450 k-points): 17 s on 16 vCPUs (AMD EPYC)."]}}